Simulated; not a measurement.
{"material": "amorphous Ta₀.₉Nb₀.₁O₂.₁₄N₀.₂₄ on monolayer WSe₂", "family": "amorphous insulators on monolayer channels", "design": {"channel": "WSe2", "host": "Ta", "guest": "Nb", "share": 0.1, "nitrogen": 0.1}, "what": "one periodic stack of amorphous Ta₀.₉Nb₀.₁O₂.₁₄N₀.₂₄ and monolayer WSe₂, with two interfaces", "formula": "Nb4Ta31W12H8N9O78Se24", "method": "A stack is periodic, with one perfect trigonal prismatic sheet of 12 formula units between the two faces of a film of the insulator. The film was melted and quenched alone by the learned potential PET-MAD, with every mass set to 25 u, and four hydrogens on each face, which extra anions balance (two H₂O in an oxide). Restraints kept it within 21 Å, the anions apart, and each hydrogen on an anion near its face. That potential, with D3's dispersion, laid the sheet on the film and set the stack's height. Then r²SCAN+rVV10 relaxed its atoms for up to about eight steps at Γ, and r²SCAN at one other k-point lined up the sheet and the film's middle by the potentials at their atoms. The insulator's edges are medians over 6 cells of the glass alone, which PET-MAD quenched and r²SCAN relaxed. They are from PBE0 with 1/ε∞ of exact exchange, in one snapshot of PET-MAD's zero-point and 300 K vibrations. The sheet is cut from the 2H crystal, as r²SCAN+rVV10 relaxes that. Its edges are the free sheet's in HSE06, each moved as spin–orbit coupling moves r²SCAN's. The code is our DFT code, but for the crystal, the spin–orbit shifts and the glass's ε∞, which are VASP's.", "check_against_measurements": {"summary": "This method failed its check, against 20 barriers for holes by photoemission on MoS₂ and WS₂ of one or more layers. A change of insulator was 1.31 eV off (root mean square), where 0.5 was allowed and predicting no change gives 1.28. The values were 1.0 eV off, and the worst, one each of TiO₂ and ZnO, 2.5 eV. Three changes of channel on silica were 0.95 eV off, against 0.57. Six conduction edges by internal photoemission were from 0.4 eV too low to 1.4 eV too high. These figures are from before hydrogen was tethered to the anions in the melt. The channel's gap, which the barrier for electrons subtracts, is unchecked, as are the density, the permittivity and the bonds.", "properties": {}}, "caveats": ["The barriers rest on the dipoles of the film's faces, which the potential and the assumed amount of hydrogen set, and the standard errors leave that out. The potential feels no long-range field, and nothing keeps a film unpolarised. So a stack's barriers are for the film's middle, between faces whose own can differ by 2 eV. An insulator that is grown on a sheet may meet it quite differently, and its screening of the sheet's gap isn't included.", "A stack has a gap if r²SCAN gives it over 0.3 eV at its one k-point. The others are averaged in, and the mean is unsound if they are the majority.", "By our own rule, a cell is partly crystallised if its cations' strongest Bragg peak is over half a perfect crystal's. Glassy ones have 0.15 to 0.4 of it, and some lie between.", "The hybrid's gaps of these glasses can miss those of real films by about 2 eV either way. Silica's is 9.9 eV against a measured 8.9 (Afanas'ev and Stesmans, 2000).", "The quick quench leaves defects in some films, such as molecules of water, or silicon with under four anions."], "this_stack": {"electron_barrier_ev": -0.796, "hole_barrier_ev": 3.615, "r2scan_gap_at_one_k_point_ev": 0.545}, "mean_of_all_stacks": {"electron_barrier_ev": 0.077, "hole_barrier_ev": 2.743, "percent_with_a_gap": 87.5}, "partly_crystallised": false, "strongest_bragg_peak_of_the_cations": 0.283, "closest_pair_across_without_hydrogen": {"atoms": "Se–O", "angstrom": 2.82}, "hydrogens_on_no_anion": 0, "oxygens_with_two_or_more_hydrogens": 1, "quench_ps": 13.8, "structure_from_learned_potential": {"lattice_angstrom": [[11.424, 0.0, 0.0], [-5.712, 9.894, 0.0], [0.0, 0.0, 25.935]], "sites_fractional": [["W", 0.1861, 0.6809, 0.0637], ["Se", 0.8539, 0.3485, 0.9993], ["Se", 0.8521, 0.3473, 0.1274], ["W", 0.3528, 0.0141, 0.0636], ["Se", 0.0196, 0.682, 0.9999], ["Se", 0.0198, 0.6805, 0.1282], ["W", 0.1864, 0.1807, 0.0642], ["Se", 0.8548, 0.848, 0.0015], ["Se", 0.8532, 0.8481, 0.1289], ["W", 0.3519, 0.5139, 0.0647], ["Se", 0.0194, 0.1807, 0.0], ["Se", 0.0198, 0.1813, 0.128], ["W", 0.5183, 0.8467, 0.064], ["Se", 0.1865, 0.5142, 0.9998], ["Se", 0.185, 0.5144, 0.1283], ["W", 0.5198, 0.3488, 0.0634], ["Se", 0.1857, 0.0139, 0.9999], ["Se", 0.1886, 0.0153, 0.1286], ["W", 0.686, 0.681, 0.0647], ["Se", 0.3522, 0.3482, 0.9999], ["Se", 0.3534, 0.3472, 0.1282], ["W", 0.8532, 0.0143, 0.0644], ["Se", 0.5182, 0.6796, 0.0011], ["Se", 0.5189, 0.6814, 0.1288], ["W", 0.6869, 0.1815, 0.0628], ["Se", 0.353, 0.8473, 0.9994], ["Se", 0.3524, 0.8476, 0.1276], ["W", 0.8529, 0.5147, 0.0638], ["Se", 0.5197, 0.1813, 0.999], ["Se", 0.5211, 0.1825, 0.1262], ["W", 0.021, 0.8484, 0.0649], ["Se", 0.6862, 0.5158, 0.0001], ["Se", 0.6861, 0.5139, 0.1282], ["W", 0.0195, 0.348, 0.0638], ["Se", 0.6866, 0.0126, 0.9997], ["Se", 0.6852, 0.0151, 0.1275], ["O", 0.2354, 0.0291, 0.7352], ["Ta", 0.4612, 0.0957, 0.765], ["Ta", 0.9013, 0.0954, 0.4923], ["O", 0.6078, 0.1618, 0.8022], ["O", 0.1197, 0.3873, 0.727], ["O", 0.1677, 0.9458, 0.6355], ["O", 0.0398, 0.7125, 0.8302], ["O", 0.2702, 0.7668, 0.6381], ["N", 0.3571, 0.1959, 0.6132], ["O", 0.8214, 0.9722, 0.8256], ["Ta", 0.191, 0.1325, 0.3341], ["O", 0.8606, 0.5629, 0.6359], ["Ta", 0.543, 0.9835, 0.5351], ["O", 0.4036, 0.0302, 0.2138], ["O", 0.7598, 0.7872, 0.5951], ["Ta", 0.5563, 0.5019, 0.776], ["Ta", 0.881, 0.6088, 0.7092], ["O", 0.26, 0.069, 0.286], ["O", 0.448, 0.6008, 0.5306], ["Ta", 0.436, 0.823, 0.6754], ["Ta", 0.4817, 0.3405, 0.6589], ["Ta", 0.588, 0.5481, 0.3814], ["O", 0.0084, 0.7666, 0.5768], ["N", 0.7482, 0.6045, 0.5284], ["Ta", 0.0448, 0.6921, 0.4436], ["O", 0.1692, 0.6978, 0.5329], ["O", 0.308, 0.2522, 0.3853], ["Ta", 0.667, 0.9819, 0.3194], ["O", 0.357, 0.3357, 0.5296], ["Ta", 0.9843, 0.296, 0.3131], ["Ta", 0.6533, 0.6743, 0.6498], ["Ta", 0.3063, 0.4712, 0.7161], ["O", 0.6477, 0.1325, 0.2883], ["O", 0.2812, 0.4465, 0.4505], ["O", 0.5691, 0.147, 0.5682], ["O", 0.3837, 0.9928, 0.3553], ["O", 0.4884, 0.9902, 0.4683], ["O", 0.5222, 0.2531, 0.294], ["N", 0.5177, 0.2225, 0.7038], ["Ta", 0.1987, 0.8298, 0.5874], ["O", 0.5782, 0.9086, 0.3811], ["O", 0.8538, 0.1251, 0.3356], ["O", 0.0272, 0.0579, 0.7123], ["Ta", 0.6839, 0.2974, 0.3351], ["O", 0.3078, 0.7184, 0.3591], ["Ta", 0.859, 0.561, 0.8357], ["O", 0.8907, 0.4423, 0.7262], ["Ta", 0.6567, 0.8237, 0.8488], ["Ta", 0.184, 0.0968, 0.6722], ["O", 0.6649, 0.4479, 0.3616], ["O", 0.6488, 0.2014, 0.3908], ["O", 0.5334, 0.8665, 0.863], ["O", 0.3645, 0.4625, 0.7826], ["O", 0.9345, 0.9808, 0.5344], ["O", 0.8691, 0.4042, 0.5507], ["O", 0.9136, 0.5115, 0.4639], ["O", 0.5986, 0.6712, 0.8046], ["Nb", 0.7587, 0.4677, 0.5765], ["Nb", 0.4383, 0.0635, 0.2787], ["O", 0.8333, 0.3876, 0.8476], ["O", 0.6469, 0.3318, 0.6286], ["Ta", 0.4154, 0.1848, 0.545], ["Ta", 0.4025, 0.8889, 0.404], ["O", 0.467, 0.3081, 0.7998], ["Ta", 0.3068, 0.6399, 0.5082], ["N", 0.5758, 0.507, 0.6059], ["O", 0.229, 0.8242, 0.4366], ["O", 0.3188, 0.9265, 0.8014], ["O", 0.1428, 0.5603, 0.4507], ["Ta", 0.1407, 0.8589, 0.7789], ["Ta", 0.9885, 0.4092, 0.4954], ["Ta", 0.5891, 0.1377, 0.6525], ["O", 0.9134, 0.2606, 0.4533], ["O", 0.0986, 0.173, 0.4659], ["N", 0.7558, 0.5491, 0.7742], ["O", 0.3313, 0.1441, 0.4785], ["O", 0.3308, 0.9792, 0.552], ["O", 0.1274, 0.4241, 0.3559], ["O", 0.1146, 0.219, 0.3012], ["O", 0.7277, 0.721, 0.396], ["O", 0.5751, 0.7789, 0.6647], ["O", 0.4797, 0.8978, 0.2828], ["O", 0.1649, 0.4669, 0.5388], ["Ta", 0.2803, 0.5586, 0.3913], ["O", 0.9971, 0.3208, 0.2407], ["O", 0.4211, 0.5389, 0.3612], ["O", 0.3056, 0.284, 0.6985], ["O", 0.3519, 0.6565, 0.7157], ["O", 0.1109, 0.2028, 0.8155], ["O", 0.7804, 0.6026, 0.8858], ["O", 0.2815, 0.456, 0.6366], ["Nb", 0.9295, 0.3126, 0.7083], ["O", 0.5346, 0.958, 0.618], ["O", 0.7092, 0.8677, 0.2888], ["O", 0.0493, 0.9794, 0.3642], ["O", 0.5853, 0.3503, 0.5307], ["N", 0.4914, 0.9848, 0.7122], ["O", 0.0049, 0.3586, 0.6384], ["Ta", 0.8847, 0.7938, 0.5431], ["O", 0.8824, 0.1815, 0.7586], ["O", 0.0219, 0.9281, 0.805], ["O", 0.9755, 0.7142, 0.3828], ["Ta", 0.2783, 0.2759, 0.4579], ["O", 0.979, 0.2426, 0.543], ["O", 0.6927, 0.7605, 0.9099], ["O", 0.6431, 0.6297, 0.3026], ["O", 0.1102, 0.1748, 0.6204], ["Nb", 0.9747, 0.0858, 0.7811], ["O", 0.3972, 0.7122, 0.4449], ["O", 0.8633, 0.9717, 0.4347], ["O", 0.877, 0.3775, 0.3209], ["O", 0.7173, 0.0195, 0.5185], ["N", 0.5272, 0.5158, 0.7042], ["O", 0.4233, 0.7982, 0.5458], ["O", 0.8005, 0.72, 0.693], ["N", 0.9731, 0.807, 0.4716], ["N", 0.0579, 0.7349, 0.7236], ["O", 0.5317, 0.4815, 0.4491], ["Ta", 0.9132, 0.8478, 0.4084], ["Ta", 0.1248, 0.3365, 0.5991], ["Ta", 0.542, 0.507, 0.5283], ["O", 0.7617, 0.1863, 0.6694], ["H", 0.67, 0.7317, 0.2948], ["H", 0.5954, 0.5756, 0.2732], ["H", 0.4092, 0.8122, 0.2965], ["H", 0.0408, 0.2845, 0.2195], ["H", 0.9736, 0.8869, 0.8364], ["H", 0.3745, 0.283, 0.8084], ["H", 0.7297, 0.6975, 0.9048], ["H", 0.7605, 0.2995, 0.8352]]}, "structure_after_r2scan": {"lattice_angstrom": [[11.424, 0.0, 0.0], [-5.712, 9.894, 0.0], [0.0, 0.0, 25.935]], "sites_fractional": [["W", 0.1989, 0.681, 0.0662], ["Se", 0.8663, 0.3491, 0.0013], ["Se", 0.8638, 0.3479, 0.1302], ["W", 0.3659, 0.0148, 0.0662], ["Se", 0.0323, 0.6823, 0.0021], ["Se", 0.032, 0.6806, 0.1308], ["W", 0.1993, 0.181, 0.0667], ["Se", 0.8674, 0.8487, 0.0033], ["Se", 0.8658, 0.8481, 0.1315], ["W", 0.3639, 0.5135, 0.0673], ["Se", 0.0317, 0.1809, 0.0026], ["Se", 0.0323, 0.1817, 0.1307], ["W", 0.5316, 0.8478, 0.0666], ["Se", 0.199, 0.5144, 0.0021], ["Se", 0.1977, 0.5148, 0.1313], ["W", 0.5325, 0.349, 0.0658], ["Se", 0.1987, 0.0147, 0.0021], ["Se", 0.2005, 0.0151, 0.1311], ["W", 0.6987, 0.6817, 0.067], ["Se", 0.3645, 0.3482, 0.0022], ["Se", 0.3662, 0.3472, 0.1312], ["W", 0.8647, 0.0142, 0.067], ["Se", 0.5294, 0.6793, 0.0034], ["Se", 0.5316, 0.6814, 0.1315], ["W", 0.6996, 0.1816, 0.0653], ["Se", 0.3657, 0.8478, 0.0017], ["Se", 0.365, 0.8475, 0.1304], ["W", 0.865, 0.5148, 0.066], ["Se", 0.5321, 0.1817, 0.0012], ["Se", 0.5347, 0.1835, 0.1292], ["W", 0.0333, 0.8488, 0.0671], ["Se", 0.6985, 0.516, 0.0019], ["Se", 0.6986, 0.5143, 0.1308], ["W", 0.0318, 0.3488, 0.0664], ["Se", 0.6987, 0.0129, 0.0017], ["Se", 0.6979, 0.0156, 0.1309], ["O", 0.2319, 0.0333, 0.7345], ["Ta", 0.4563, 0.1039, 0.7655], ["Ta", 0.898, 0.0922, 0.4902], ["O", 0.6047, 0.1624, 0.8007], ["O", 0.1141, 0.3878, 0.7255], ["O", 0.1654, 0.9472, 0.6339], ["O", 0.0375, 0.7133, 0.828], ["O", 0.2626, 0.7622, 0.6342], ["N", 0.3571, 0.1925, 0.6138], ["O", 0.8195, 0.9676, 0.8223], ["Ta", 0.1861, 0.1315, 0.335], ["O", 0.8569, 0.5573, 0.6343], ["Ta", 0.539, 0.9815, 0.5338], ["O", 0.3943, 0.027, 0.2157], ["O", 0.7421, 0.7843, 0.5914], ["Ta", 0.5517, 0.4996, 0.7754], ["Ta", 0.8793, 0.6107, 0.7067], ["O", 0.2655, 0.0808, 0.2874], ["O", 0.4453, 0.603, 0.5296], ["Ta", 0.4291, 0.8261, 0.6734], ["Ta", 0.4784, 0.3437, 0.6593], ["Ta", 0.5852, 0.5452, 0.3832], ["O", 0.9972, 0.7674, 0.5798], ["N", 0.7448, 0.6024, 0.5282], ["Ta", 0.0477, 0.6932, 0.4499], ["O", 0.1509, 0.7041, 0.5271], ["O", 0.3043, 0.255, 0.3855], ["Ta", 0.6676, 0.9847, 0.3206], ["O", 0.351, 0.3357, 0.5314], ["Ta", 0.982, 0.2954, 0.3115], ["Ta", 0.6469, 0.6785, 0.6493], ["Ta", 0.3001, 0.4736, 0.7148], ["O", 0.6517, 0.1354, 0.2872], ["O", 0.2765, 0.4523, 0.4531], ["O", 0.5677, 0.1474, 0.565], ["O", 0.3782, 0.9921, 0.3542], ["O", 0.483, 0.9895, 0.4678], ["O", 0.5294, 0.2593, 0.2919], ["N", 0.5214, 0.2311, 0.7033], ["Ta", 0.1911, 0.8293, 0.5856], ["O", 0.5781, 0.9111, 0.3822], ["O", 0.8532, 0.1281, 0.3374], ["O", 0.0189, 0.0527, 0.7091], ["Ta", 0.6849, 0.2971, 0.3347], ["O", 0.3075, 0.719, 0.358], ["Ta", 0.8561, 0.5588, 0.8319], ["O", 0.8942, 0.448, 0.7251], ["Ta", 0.6562, 0.8207, 0.8485], ["Ta", 0.1807, 0.0957, 0.672], ["O", 0.6606, 0.4437, 0.3645], ["O", 0.6437, 0.1942, 0.389], ["O", 0.534, 0.8649, 0.8593], ["O", 0.3603, 0.4596, 0.7805], ["O", 0.9334, 0.9844, 0.5358], ["O", 0.8622, 0.3949, 0.5509], ["O", 0.9096, 0.5107, 0.4659], ["O", 0.5963, 0.6671, 0.8036], ["Nb", 0.7565, 0.4665, 0.5746], ["Nb", 0.44, 0.0669, 0.2786], ["O", 0.8349, 0.3872, 0.842], ["O", 0.6384, 0.3316, 0.626], ["Ta", 0.4117, 0.1847, 0.5447], ["Ta", 0.4007, 0.8893, 0.4021], ["O", 0.4547, 0.2958, 0.7967], ["Ta", 0.3034, 0.6369, 0.506], ["N", 0.5687, 0.5073, 0.606], ["O", 0.2272, 0.8241, 0.4345], ["O", 0.3183, 0.932, 0.7997], ["O", 0.1379, 0.559, 0.4504], ["Ta", 0.138, 0.8568, 0.7782], ["Ta", 0.9833, 0.4054, 0.4954], ["Ta", 0.5804, 0.1395, 0.6494], ["O", 0.9066, 0.2566, 0.4529], ["O", 0.0976, 0.1769, 0.4646], ["N", 0.7519, 0.5483, 0.7697], ["O", 0.3266, 0.1461, 0.4787], ["O", 0.3267, 0.9798, 0.5517], ["O", 0.1265, 0.4267, 0.3545], ["O", 0.1084, 0.2176, 0.3028], ["O", 0.7229, 0.7127, 0.4038], ["O", 0.5746, 0.7868, 0.6681], ["O", 0.4834, 0.9017, 0.2827], ["O", 0.157, 0.476, 0.5409], ["Ta", 0.2772, 0.5586, 0.3901], ["O", 0.9847, 0.3135, 0.2399], ["O", 0.4195, 0.5393, 0.3626], ["O", 0.3019, 0.2858, 0.6967], ["O", 0.3439, 0.6577, 0.7137], ["O", 0.109, 0.203, 0.81], ["O", 0.7672, 0.5925, 0.8795], ["O", 0.2777, 0.4567, 0.6362], ["Nb", 0.9233, 0.3116, 0.7066], ["O", 0.5281, 0.9563, 0.6161], ["O", 0.7125, 0.8687, 0.2934], ["O", 0.0475, 0.9749, 0.3656], ["O", 0.5805, 0.3513, 0.5301], ["N", 0.4757, 0.9875, 0.7089], ["O", 0.9977, 0.3501, 0.6371], ["Ta", 0.8788, 0.796, 0.5434], ["O", 0.8775, 0.1789, 0.7552], ["O", 0.0226, 0.9298, 0.8029], ["O", 0.9712, 0.7096, 0.3882], ["Ta", 0.2785, 0.281, 0.4575], ["O", 0.9825, 0.244, 0.5412], ["O", 0.6932, 0.7628, 0.9105], ["O", 0.6486, 0.6334, 0.3071], ["O", 0.1099, 0.1754, 0.6194], ["Nb", 0.9698, 0.0821, 0.7782], ["O", 0.3944, 0.713, 0.4438], ["O", 0.8615, 0.9678, 0.4355], ["O", 0.8775, 0.3809, 0.3222], ["O", 0.7131, 0.0176, 0.5169], ["N", 0.5252, 0.5193, 0.7036], ["O", 0.4085, 0.7959, 0.5441], ["O", 0.7981, 0.7217, 0.689], ["N", 0.976, 0.814, 0.4747], ["N", 0.057, 0.7403, 0.7203], ["O", 0.5169, 0.4701, 0.4503], ["Ta", 0.9133, 0.8401, 0.4092], ["Ta", 0.1218, 0.3345, 0.5978], ["Ta", 0.538, 0.5067, 0.5289], ["O", 0.7516, 0.188, 0.6674], ["H", 0.6745, 0.7365, 0.2986], ["H", 0.62, 0.5809, 0.2759], ["H", 0.4114, 0.8129, 0.293], ["H", 0.0169, 0.2745, 0.214], ["H", 0.9756, 0.8905, 0.8348], ["H", 0.3634, 0.2745, 0.8058], ["H", 0.7289, 0.6996, 0.9061], ["H", 0.758, 0.2973, 0.8338]]}, "definitions": "The barrier for holes is the channel's valence edge less the insulator's, and that for electrons is the insulator's conduction edge less the channel's. By our own rule, the glass's valence edge passes over one filled level for every 20 anions, which in oxides usually puts it 0.2 to 0.7 eV under the highest, and with nitrogen can put it further. Its conduction edge passes over up to as many empty levels that are spread over fewer than ten atoms.", "run_times": ["r²SCAN and HSE06 on the channel in our DFT code, 2 runs (3 to 12 atoms): 24 to 45 s each on 16 vCPUs (AMD EPYC, Intel Xeon).", "melt, quench and vibrations of the glass with PET-MAD, 6 runs (98 atoms): 1,876 to 2,404 s each on 4 vCPUs (AMD EPYC).", "r²SCAN relaxation of the glass in our DFT code, 6 runs (98 atoms): 237 to 510 s each on 16 vCPUs (AMD EPYC, Intel Xeon).", "levels of the glass in our DFT code, once with HSE06 and twice with dielectric-dependent PBE0, 6 runs (98 atoms): 251 to 741 s each on 16 vCPUs (AMD EPYC, Intel Xeon).", "melt and quench of the film with PET-MAD, 16 runs (130 atoms): 997 to 2,521 s each on 4 vCPUs (AMD EPYC, Intel Xeon).", "relaxation of the sheet on the film with PET-MAD and D3, 16 runs (166 atoms): 310 to 931 s each on 4 vCPUs (AMD EPYC, Intel Xeon).", "r²SCAN+rVV10 relaxation of the stack in our DFT code, 16 runs (166 atoms): 125 to 437 s each on 16 vCPUs (AMD EPYC, Intel Xeon)."]}